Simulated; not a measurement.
{"formula": "NaSbBr4", "space_group": "C2/c", "property": "electric field gradients and quadrupole couplings", "method": {"name": "r²SCAN+rVV10", "program": "dft", "known_error": "In our tests on 74 crystals, 83 quadrupole couplings of various elements lay typically 10% from the measured ones, and within 25% four times in five, though small ones can be far off."}, "notes": ["The gradients are for atoms at rest. Vzz is the tensor's principal value of largest size. A coupling is the size of eQVzz/h, for the isotope's tabulated quadrupole moment Q (Stone, IAEA, INDC(NDS)-0833, 2021). A site's number counts its element's sites in the structure's order.", "Spin–orbit coupling is left out, which can move the gradients at and beside Sb. In our tests it moved some heavy elements' by next to nothing, and Bi's in Bi₂Se₃ by over half.", "The remaining notes are on the crystal's structure and ground state.", "The gap of a halide in r²SCAN+rVV10 is typically 25 to 35% too narrow, by our tests.", "With spin–orbit coupling a gap in r²SCAN+rVV10 is usually too narrow, so it needn't be nearer the real one than the gap without."], "caution": "Some of these results are doubtful; see the notes after them.", "structure": {"cell": {"a": 8.45, "b": 15.693, "c": 7.071, "beta": 125.51}, "sites": [["Na", "4e", 0, 0.0855, 0.25], ["Sb", "4e", 0, 0.5815, 0.25], ["Br", "8f", 0.206, 0.305, 0.7177], ["Br", "8f", 0.2362, 0.0597, 0.7614]], "relaxed_in": "r²SCAN+rVV10", "starting_structure": "a calculated one from the Alexandria database"}, "values": {"sites": {"Na": {"Vzz_1e21_V_per_m2": -0.36, "asymmetry": 0.86, "isotope": "23Na", "quadrupole_coupling_size_MHz": 0.909, "highest_NQR_line_MHz": 0.508}, "Sb": {"Vzz_1e21_V_per_m2": 11.9, "asymmetry": 0.94, "isotope": "121Sb", "quadrupole_coupling_size_MHz": 156, "highest_NQR_line_MHz": 41.8}, "Br1": {"Vzz_1e21_V_per_m2": 39.3, "asymmetry": 0.12, "Vzz_axis": "towards a neighbouring Sb", "isotope": "79Br", "quadrupole_coupling_size_MHz": 293, "highest_NQR_line_MHz": 147}, "Br2": {"Vzz_1e21_V_per_m2": 19.4, "asymmetry": 0.53, "Vzz_axis": "towards a neighbouring Sb", "isotope": "79Br", "quadrupole_coupling_size_MHz": 145, "highest_NQR_line_MHz": 75.9}}}, "ground_state": {"method": "r²SCAN+rVV10", "program": "dft", "energy_above_hull_meV_per_atom": 19, "magnetic_order": "none"}, "notes_on_the_results": {"notes": ["By Löwdin's projections, Br1's p orbital along the axis of Vzz holds 1.52 electrons, and the two across it 1.92 each on average; Br2's p orbital along the axis of Vzz holds 1.70 electrons, and the two across it 1.89 each on average. These counts move charge from anions to cations, so they compare only between sites with like neighbours, and to about 0.03 electron. In our tests such counts followed large changes of a gradient, but not always those of about 10%.", "Where the asymmetry is near 1, Vzz's sign and axis say little."]}, "run_times": {"this_property": ["r²SCAN+rVV10 single point with electric field gradients (12 atoms, 120 k-points): 6 s on 16 vCPUs (AMD EPYC).", "r²SCAN+rVV10 single point (12 atoms, 120 k-points): 20 s on 16 vCPUs (Intel Xeon).", "Together these used 6.9 vCPU-minutes."]}}